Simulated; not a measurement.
{"formula": "Pb2PtO6", "space_group": "Pnnm", "property": "electric field gradients and quadrupole couplings", "method": {"name": "r²SCAN", "program": "dft", "known_error": "In our tests on 74 crystals, 83 quadrupole couplings of various elements lay typically 10% from the measured ones, and within 25% four times in five, though small ones can be far off."}, "notes": ["The gradients are for atoms at rest. Vzz is the tensor's principal value of largest size. A coupling is the size of eQVzz/h, for the isotope's tabulated quadrupole moment Q (Stone, IAEA, INDC(NDS)-0833, 2021). A site's number counts its element's sites in the structure's order.", "Spin–orbit coupling is left out, which can move the gradients at and beside Pb and Pt. In our tests it moved some heavy elements' by next to nothing, and Bi's in Bi₂Se₃ by over half.", "We haven't compared a gradient at Pb with measurement, so the known error doesn't cover it."], "caution": "The crystal's structure or ground state is in some doubt; see the notes after the results.", "structure": {"cell": {"a": 4.942, "b": 5.628, "c": 8.975}, "sites": [["Pb", "4e", 0, 0, 0.1898], ["Pt", "2c", 0, 0.5, 0], ["O", "4g", 0.1984, 0.1938, 0], ["O", "8h", 0.2189, 0.6605, 0.1568]], "relaxed_in": "r²SCAN", "starting_structure": "a calculated one from the Alexandria database"}, "values": {"sites": {"Pb": {"Vzz_1e21_V_per_m2": 10.1, "asymmetry": 0.7}, "Pt": {"Vzz_1e21_V_per_m2": null}, "O1": {"Vzz_1e21_V_per_m2": -7.98, "asymmetry": 0.8, "Vzz_axis": "at 73° to its shortest bond (to Pt)", "isotope": "17O", "quadrupole_coupling_size_MHz": 4.94, "highest_NQR_line_MHz": 1.35}, "O2": {"Vzz_1e21_V_per_m2": -15.0, "asymmetry": 0.27, "Vzz_axis": "at 86° to its shortest bond (to Pt)", "isotope": "17O", "quadrupole_coupling_size_MHz": 9.31, "highest_NQR_line_MHz": 2.75}}}, "ground_state": {"method": "r²SCAN", "program": "dft", "energy_above_hull_meV_per_atom": 18, "magnetic_order": "none"}, "notes_on_the_results": {"notes": ["In 10²¹ V/m², Vzz comes out as −3.81 (asymmetry 0.09) at Pt. That isn't given as a value, since it's what is left of large parts that cancel, on which our codes have disagreed.", "By Löwdin's projections, O1's p orbital along the axis of Vzz holds 1.76 electrons, and the two across it 1.56 each on average; O2's p orbital along the axis of Vzz holds 1.89 electrons, and the two across it 1.52 each on average. These counts move charge from anions to cations, so they compare only between sites with like neighbours, and to about 0.03 electron. In our tests such counts followed large changes of a gradient, but not always those of about 10%.", "The remaining notes are on the crystal's structure and ground state.", "In r²SCAN, a gap as narrow as this crystal's is often half the real one, or less."]}, "run_times": {"this_property": ["r²SCAN single point with electric field gradients (18 atoms, 150 k-points): 33 s on 4 vCPUs (Intel Xeon).", "r²SCAN single point (18 atoms, 150 k-points): 57 s on 4 vCPUs (Intel Xeon).", "Together these used 6.0 vCPU-minutes."]}}